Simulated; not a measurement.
{"formula": "Mn3AlTe6", "space_group": "Pm", "property": "lattice thermal conductivity", "of": {"temperature_K": 600}, "method": {"name": "the phonons' Boltzmann equation with three-phonon, four-phonon and isotope scattering but none by electrons or spins, and wave-like tunnelling between branches, on forces from r²SCAN+rVV10", "program": "The DFT code, phono3py 4.13 and FourPhonon 1.3, with our own scripts for the force constants", "known_error": "In our tests near 300 K, some in PBEsol, crystals that were too anharmonic for this method or had imaginary modes came out at 0.3 to 4 times the measured value."}, "notes": ["The crystal is taken as perfectly ordered, and any mixing of its elements on one kind of site, as in a solid solution, would usually lower the conductivity, and greatly if their masses differ widely.", "The forces are those of the ferromagnetic state that was calculated, at 0 K. Heat that the spins carry is left out, and so is their scattering of phonons. That scattering would lower the lattice's part, above all where the spins are disordered. In r²SCAN+rVV10 the crystal has no gap, or one of under 0.1 eV. Heat that electrons carry, which is most of a good metal's, is left out, and so is their scattering of phonons. In our test, InAs, InSb and black phosphorus, whose calculated gaps are under 0.1 eV, came within 13% of their measured conductivities. Cu, TiC and θ-TaN came within 15% of the lattice's part in published calculations that have that scattering, but W was 4 times as high. Al was about 2 to 3.5 times as high as published even without it. TiN, HfN, TaC and NbC, which were checked for their high values, were 4 to 9 times as high as published lattice parts.", "An element's sites are numbered in the order in which the structure lists them.", "The supercells' electrons are smeared by 0.2 eV, which weakens any anomaly that comes from the Fermi surface.", "Wavevectors q are in the reciprocal axes of the conventional cell.", "The values leave out spin–orbit coupling.", "The remaining notes are on the crystal's structure and ground state.", "r²SCAN+rVV10 can give a metal moments that are too large, or that the real one lacks, and can choose the wrong order."], "caution": "Some of these results are doubtful; see the notes after them.", "structure": {"cell": {"a": 6.976, "b": 4.054, "c": 10.245, "beta": 102.99}, "sites": [["Mn", "1a", 0, 0, 0], ["Mn", "1a", 0.1139, 0, 0.3365], ["Mn", "1b", 0.5028, 0.5, 1.0087], ["Al", "1b", 0.036, 0.5, 0.5886], ["Te", "1a", 0.3818, 0, 0.1575], ["Te", "1a", 0.6173, 0, 0.8627], ["Te", "1a", 0.8152, 0, 0.4872], ["Te", "1b", 0.1207, 0.5, 0.8497], ["Te", "1b", 0.3375, 0.5, 0.4799], ["Te", "1b", 0.8895, 0.5, 0.1672]], "relaxed_in": "r²SCAN+rVV10", "starting_structure": "a calculated one from the Open Quantum Materials Database"}, "values": {"conductivity_W_per_m_K": null}, "ground_state": {"method": "r²SCAN+rVV10", "program": "dft", "energy_above_hull_meV_per_atom": 34, "magnetic_order": "ferromagnetic"}, "notes_on_the_results": {"notes": ["The conductivity isn't settled, since in displacements as large as thermal motion's at 600 K the cubic forces are 33.5% of the harmonic ones, and we trust force constants of the lattice at rest only up to 30%. Its phonons' widths are on average 6.4% of their frequencies. The fitted force constants give no imaginary phonon.", "The solution itself came to 0.77 W/(m K), as a mean over directions. That and the figures below may be far off, and count as no values. In our tests, crystals that were too anharmonic mostly came out at 0.4 to 0.9 times their measured conductivities, but CuI at 4 times. The force constants were fitted to the forces in 142 randomly displaced supercells, without the long-range forces of Born charges, which need a gap.", "By direction, the solution came to 0.67 W/(m K) along a, 1.19 along b and 0.48 along c, and its principal values are 0.44, 0.68 and 1.19. The lowest lies 12° from the normal to a and b.", "The heat capacity is 1.45 MJ/(m³ K). In displacements as large as classical thermal motion's, the cubic forces are 33% of the harmonic ones. The strongest bonds set that figure, which says little of a loosely held atom. Over all the modes, most of which carry little heat, the phonons' widths are on average 6.4% of their frequencies, and would be 3.5% without four-phonon scattering. Four-phonon collisions make 18% of the scattering of those that carry the heat.", "Half of the heat is carried by phonons below 30 cm⁻¹, and nine tenths below 71, in a spectrum that reaches 332 and whose widest gap runs from 213 to 279. Half is carried by free paths of over 10 nm, in modes that hold 1.4% of the heat capacity. Half is carried by phonons that are faster than 1.5 km/s, and half by those that live longer than 6.7 ps. These medians follow whichever modes still carry the heat, so more scattering can raise them. Those figures are of the mean over directions. In the worst one, half of the heat is carried by modes that hold 0.27% of the heat capacity, and the carriers' velocities have a median component that way of 1.0 km/s, and their lifetimes a median of 11 ps. In the best, those are 2.0%, 1.1 km/s and 4.3 ps.", "By frequency, 29% of the heat is carried below 20 cm⁻¹, and from there, in steps of 10 cm⁻¹, the shares are 21, 16, 7, 7, 9, 5 and 1%, with 4% above 90. By branch, counted from the lowest at each wavevector, the first 6 carry 20, 27, 23, 4, 4 and 3%, and the other 24 together 19%.", "These are the 8 modes with the largest shares of the heat on this mesh of 945 wavevectors, each with its number of equivalent wavevectors, its frequency, speed and lifetime, and their joint share: branch 3 at q = (0, 1/15, 0), ×2, 19 cm⁻¹, 3.2 km/s, 25 ps, 2.5%; branch 3 at q = (0, 0, 1/7), ×2, 14 cm⁻¹, 2.8 km/s, 35 ps, 2.1%; branch 3 at q = (0, 1/15, 1/7), ×4, 21 cm⁻¹, 2.8 km/s, 17 ps, 2.0%; branch 3 at q = (1/9, 1/15, 0), ×4, 24 cm⁻¹, 2.9 km/s, 12 ps, 1.6%; branch 2 at q = (0, 1/15, 1/7), ×4, 13 cm⁻¹, 1.8 km/s, 33 ps, 1.6%; branch 3 at q = (1/9, 0, −1/7), ×2, 18 cm⁻¹, 2.7 km/s, 23 ps, 1.5%; branch 2 at q = (1/9, 0, −1/7), ×2, 10 cm⁻¹, 1.8 km/s, 50 ps, 1.3%; branch 3 at q = (1/9, 0, 0), ×2, 16 cm⁻¹, 2.9 km/s, 17 ps, 1.3%. The modes nearest Γ also stand for the longer waves that the mesh misses, so their shares, and those of the lowest frequencies, depend on the mesh. The four-phonon rates are sampled at random, so the lifetime and share of a mode that is scattered mostly that way can be far off.", "It would be 24% higher without four-phonon scattering, the same with one isotope of each element, and 2% lower by relaxation times, which treat every collision as resisting the flow. Tunnelling between modes gives 15% of it, or 0.12 W/(m K), which is left out of the shares of the heat above. Our own correction for the longest sound waves, which phono3py's mesh samples poorly, gives 9% of the conductivity. In grains of 100 nm, whose walls scatter every phonon, it is 0.67 W/(m K), or 87% as much. That includes 0.12 W/(m K) of tunnelling, which was calculated again with the walls' scattering added to the modes' widths. Of the heat in those grains, tunnelling aside, half is carried below 34 cm⁻¹ and nine tenths below 74, and the lowest three branches carry 65%. With tunnelling, the conductivity within such a grain is 0.57 W/(m K) along a, 1.06 along b and 0.40 along c. Tunnelling isn't calculated again for the mean values without four-phonon scattering and with one isotope of each element, but is held at 0.12 W/(m K).", "By the fitted force constants, the lowest optical mode at Γ is 36 cm⁻¹, moving the atoms mostly along a, with 82% of its kinetic energy on Te (31% on Te3 and 24% on Te5) and 15% on Mn; and the lowest mode of the waves that double the cell, at q = (0, 0, 1/2), is 9 cm⁻¹, moving the atoms mostly along a, with 80% of its kinetic energy on Te (19% on Te6 and 15% on Te2) and 20% on Mn. Under 40 cm⁻¹ the fit can be off by tens of cm⁻¹, and can hide a weak instability. A mode can be low because its atoms are heavy, so these shares needn't show which atom is held most loosely.", "At 600 K its phonons are strongly damped. Heat then also shifts their frequencies, which is left out, and can change the value by a third or more.", "In its harmonic spectrum, by frozen waves, a mode at Γ or on the zone's boundary is too soft, beside the calculation's noise, to be sure of its frequency or that it's real."]}, "run_times": {"this_property": ["Drawing of randomly displaced supercells: 1 s on 4 vCPUs (AMD EPYC).", "r²SCAN+rVV10 single point, 146 runs (spin-polarised): from 26 s (30 atoms, 24 k-points) to 2.2 min (50 atoms, 18 k-points) on 16 vCPUs, summing to 2.6 h.", "phono3py and FourPhonon, phonon Boltzmann transport with three-phonon scattering and randomly sampled four-phonon processes, after a fit of force constants to given forces (10 atoms, 945 three-phonon q-points): 7.2 min on 16 vCPUs (Intel Xeon).", "Together these used 44 vCPU-hours."]}}